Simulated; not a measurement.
{"formula": "Mg2SnSiAs4", "space_group": "I-4", "property": "point defect", "of": {"defect": "Mg vacancy", "site": ["Mg", "2c", 0, 0.5, 0.25]}, "method": {"name": "DD-RSH-CAM supercell at one k-point, with the atoms held where r²SCAN+rVV10 left them after a search in PBEsol, and corrected for its size", "program": "VASP 6.6.1, with our DFT code for the band gap and the permittivities, and pydefect 0.10.1 for the correction"}, "notes": ["Charges from +2 to −2 were calculated, in a supercell of 48 atoms whose images lie 11.0 Å apart. There, at one mean-value k-point, away from Γ, VASP relaxed 26 defect structures with PBEsol, and then, with r²SCAN+rVV10, the best at each charge that the defect held. A relaxation stops, often at its first step in the second functional, once it is predicted to gain under 4 meV more in the first or 8 meV in the second, and that gain is counted. One that runs out of steps may have up to 50 meV left. The size correction (after Kumagai and Oba) uses a static permittivity of 11.3 to 11.8 by axis. Of two sites it is on the one that is lowest at a charge of −2, by 0.04 eV in PBEsol. Its other charges were started only there, and on another site its levels may differ.", "At a charge of 0 or above, the vacancy's holes can bond the anions around it in many ways. So further starting structures brought those anions together, or moved one towards the empty site. The most promising new structures, if any, were also relaxed in r²SCAN+rVV10, and count where it finds them clearly lower. A still lower one isn't ruled out.", "The remaining notes are on the crystal's structure and ground state.", "The gap in r²SCAN+rVV10 is typically 20 to 30% too narrow, by our tests."], "caution": "Some of these results are doubtful; see the notes after them.", "structure": {"cell": {"a": 5.979, "c": 11.294}, "sites": [["Mg", "2a", 0, 0, 0], ["Mg", "2c", 0, 0.5, 0.25], ["Sn", "2b", 0, 0, 0.5], ["Si", "2d", 0, 0.5, 0.75], ["As", "8g", 0.2297, 0.268, 0.8665]], "relaxed_in": "r²SCAN+rVV10", "starting_structure": "a calculated one from the Open Quantum Materials Database"}, "values": {"host_band_gap_eV": 2.07, "stable_charges": [2, -1, -2], "further_charges_may_be_stable": true, "transition_levels": [{"charges": "+2/-1", "above_valence_band_eV": null, "below_conduction_band_eV": null}, {"charges": "-1/-2", "above_valence_band_eV": null, "below_conduction_band_eV": null}]}, "ground_state": {"method": "r²SCAN+rVV10", "program": "our DFT code", "energy_above_hull_meV_per_atom": 3, "magnetic_order": "none"}, "notes_on_the_results": {"notes": ["VASP then ran DD-RSH-CAM on five of the defect's structures and on the perfect cell, with the atoms held. Those are the states that were stable in r²SCAN or might become so, and the hybrid hasn't tested any other charge. The valence-band top is the perfect cell's highest level, moved by r²SCAN's step from its k-point to the true top, and the gap of 2.1 eV is DD-RSH-CAM's by our DFT code. These values leave out spin–orbit coupling, which narrows the ground state's gap by 0.06 eV. DD-RSH-CAM's share of exact exchange falls from 100% at short range to 11% at long range, which is the inverse of the crystal's electronic permittivity, and is half way between at 0.4 Å.", "A carrier is widely spread in the hybrid. In so small a cell its exchange with itself and the size correction then make its level too deep, so that isn't settled. In our tests such acceptors came out 0.15 to 0.35 eV deeper than measured.", "As the Fermi level rises through the gap, the defect's charge goes from +2 to −1, then −2. (+2/−1) isn't settled, and came out 0.61 eV above the valence-band top and 1.45 eV below the conduction-band bottom. It takes more than one electron at once (negative U), and there the charge +1 lies 0.20 eV higher and 0 lies 0.05 eV higher. (−1/−2) isn't settled, and came out 0.89 eV above the valence-band top and 1.17 eV below the conduction-band bottom.", "Counting from the valence-band top, the study from r²SCAN+rVV10's energies, in HSE06's gap of 1.9 eV, has (+2/−1) at 0.48 eV; (−1/−2) at 0.62 eV. That puts (+2/−1) 1.41 eV and (−1/−2) 1.27 eV below HSE06's conduction-band bottom.", "At a charge of −2, its 4 nearest As (at first 2.63 Å away) move about 0.25 Å inwards. At a charge of −1, with one unpaired electron and 57% of the atoms' spin on three As, its 4 nearest As (at first 2.63 Å away) move about 0.25 Å inwards. At a charge of +2, one As atom nearby moves 2.6 Å, into the empty site, and then has 3 As at 2.49 to 2.57 Å.", "At a charge of −1 a carrier has a wide orbital, which in so small a cell gains up to 0.19 eV too much by exchange with itself, so it may be bound that much less.", "At a charge of +2 it has in effect become As on Mg's site beside a vacancy of As. No barrier to that change was calculated, so a plain vacancy may persist, with other levels. Only the nearest neighbours are listed, so longer bonds may be left out.", "The study in r²SCAN has these doubts, which the hybrid hasn't tested. With the Fermi level at the valence-band top, Sn on Mg's site and a distant vacancy of Sn together cost 0.9 eV less, so there this vacancy may turn into such a pair."], "on_the_method": {"known_error": "This sort of defect wasn't checked systematically, but donors' levels deeper than 0.1 eV were 0.4 eV from measured ones on average, and anion vacancies' 0.2 eV."}}, "run_times": {"this_property": ["Our DFT code, r²SCAN DFPT permittivity and Born charges with their ground state (8 atoms, 75 k-points, 7×7×7 k-mesh for the density and further k-points of its own for the field's response): 33 s on 16 vCPUs (AMD EPYC).", "Our DFT code, RPA@r²SCAN dielectric matrix at one q-point with its ground state (8 atoms, 4 k-points, 842 empty bands, 150 eV screening cutoff): 15 s on 16 vCPUs (AMD EPYC).", "Our DFT code, DD-RSH-CAM single point (8 atoms, 4×4×4 k-mesh): 42 s on 16 vCPUs (AMD EPYC).", "Our DFT code, DD-RSH-CAM's screened stand-in single point with band energies (8 atoms, 4×4×4 k-mesh, bands at 3 k-points): 65 s on 16 vCPUs (AMD EPYC).", "Our DFT code, r²SCAN single point, 2 runs (8 atoms): 8 s (4×4×4 k-mesh) and 13 s (200 k-points) on 4 vCPUs (AMD EPYC).", "Our DFT code, r²SCAN single point with band energies, 2 runs (8 atoms, 4×4×4 k-mesh): 10 s (bands at 18 k-points) and 19 s (bands at 62 k-points) on 4 vCPUs (AMD EPYC).", "Our DFT code, HSE06 single point with band energies (8 atoms, 4×4×4 k-mesh, bands at 3 k-points): 59 s on 16 vCPUs (AMD EPYC).", "Our DFT code, r²SCAN single point with band energies (8 atoms, 5×5×5 k-mesh, bands at 4 k-points): 9 s on 4 vCPUs (AMD EPYC).", "Our DFT code, r²SCAN DFPT Γ-point phonons, permittivity and Born charges with their ground state (8 atoms, 75 k-points, 7×7×7 k-mesh for the density and further k-points of its own for the field's response): 69 s on 16 vCPUs (AMD EPYC).", "pydefect, finite-size charge corrections, 28 runs: 1 to 3 s each on 4 vCPUs (AMD EPYC), summing to 64 s.", "Its runs, timed or not, include those on the perfect crystal, and the semilocal search for the defect's structures."]}}